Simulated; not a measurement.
{"formula": "CoNiAs2", "space_group": "P-3m1", "property": "Bader charges", "method": {"name": "r²SCAN, with Bader's analysis of the density", "program": "our DFT code", "known_error": "In our tests on over 100 crystals, our DFT code's and VASP's mean charges of an element differed by 0.01 e in the median, and by about 0.3 e at most, in perchlorates, where our DFT code's match a calculation with all the electrons."}, "notes": ["A Bader charge is not an oxidation state: in a salt it's usually smaller, and in an alloy it also counts how the atoms share the space.", "Our own script averages the atoms' charges, and gives any maximum of the density on a bond between two like atoms of a non-metal or metalloid to those atoms.", "Electrons between the atoms, as in an electride, count as an atom's unless the density has a maximum there.", "The remaining notes are on the crystal's structure and ground state.", "r²SCAN puts the magnetic metals Cr, Fe and Co too low in energy beside many of their compounds, so one that has been made can seem unstable, most of all where that element is among its competing phases."], "caution": "The crystal's structure or ground state is in some doubt; see the notes after the results.", "structure": {"cell": {"a": 3.571, "c": 4.99}, "sites": [["Co", "1a", 0, 0, 0], ["Ni", "1b", 0, 0, 0.5], ["As", "2d", "1/3", "2/3", 0.2415]], "relaxed_in": "r²SCAN", "starting_structure": "a calculated one from the Materials Project"}, "values": {"mean_charges_e": {"Co": 0.17, "Ni": 0.15, "As": -0.16}, "mean_basin_volumes_Å3": {"Co": 10.6, "Ni": 10.9, "As": 16.8}}, "ground_state": {"method": "r²SCAN", "program": "our DFT code", "energy_above_hull_meV_per_atom": 43, "magnetic_order": "antiferromagnetic", "kind_of_order_is_decided_in_this_method": false}, "notes_on_the_results": {"notes": ["The remaining notes are on the crystal's structure and ground state.", "The magnetic order is undecided, since the lowest states are too close to rank with confidence. DFT often gives a metal weak moments that the real one lacks, so this one's may not be real."]}, "run_times": {"this_property": ["Our DFT code, r²SCAN single point with Bader charges (8 atoms, 2,250 k-points, spin-polarised): 3.6 min on 16 vCPUs (AMD EPYC)."]}}